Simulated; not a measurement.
{"formula": "C14H13NO", "space_group": "Pc", "property": "orbital make-up of the electronic states", "method": {"name": "r²SCAN+rVV10, with Löwdin's projections of the states", "program": "our DFT code", "known_error": "In our tests on 61 crystals, our DFT code and VASP agreed within 0.05 eV on a centre and 1 point on a share nine times in ten, but another choice of orbitals often changes a share by 10 to 60% of itself, and typically moves a centre by 0.1 eV, or by 0.3 for an early metal's d and 0.7 for a metal's p."}, "notes": ["Our DFT code projects the states on free atoms' orbitals, made orthogonal by Löwdin's method, and our own script averages over energy, so counts and shares are approximate.", "A shell's centre is the mean energy of the middle 80% of its filled states, over all its element's atoms, and its marks are the means around their 10% and 90% points. Its count includes its share of the bonds, so a formally empty shell has one too.", "Energies are from the valence-band top, and states are counted down to −12 eV. A shell may have gaps between its marks, so its centre is a mean and needn't be a level. Weight in a distant band can pull a mark far out, and the centre too.", "The shares of the highest filled and the lowest empty state are means over any states that are degenerate with them. Those within 0.3 eV can differ, since a flatter band nearby can outweigh that state.", "The rest of the states lies in shells that aren't named, such as most elements' outer s, or in no orbital, as between the atoms.", "The remaining notes are on the crystal's structure and ground state.", "In a crystal of molecules, the gap in r²SCAN+rVV10 was typically 35 to 45% narrower than by G₀W₀ in our tests."], "caution": "Some of these results are doubtful; see the notes after them.", "structure": {"cell": {"a": 12.809, "b": 5.155, "c": 7.888, "beta": 97.27}, "sites": [["C", "2a", 0, 0.029, 0], ["C", "2a", 0.0024, 0.4175, 0.8308], ["C", "2a", 0.1043, 0.0669, 0.0637], ["C", "2a", 0.1073, 0.4533, 0.8956], ["C", "2a", 0.1611, 0.2802, 0.013], ["C", "2a", 0.2709, 0.3279, 0.0767], ["C", "2a", 0.3297, 0.1881, 0.1981], ["C", "2a", 0.4402, 0.2261, 0.2611], ["C", "2a", 0.4901, 0.046, 0.3778], ["C", "2a", 0.5015, 0.4302, 0.2094], ["C", "2a", 0.596, 0.0648, 0.4392], ["C", "2a", 0.6072, 0.4502, 0.2704], ["C", "2a", 0.6559, 0.2674, 0.3852], ["C", "2a", 0.9482, 0.2032, 0.8825], ["H", "2a", 0.1416, 0.0747, 0.6535], ["H", "2a", 0.1489, 0.3798, 0.3543], ["H", "2a", 0.3062, 0.4921, 0.0181], ["H", "2a", 0.2937, 0.0246, 0.256], ["H", "2a", 0.4446, 0.1135, 0.9196], ["H", "2a", 0.4669, 0.4231, 0.621], ["H", "2a", 0.6322, 0.0793, 0.0285], ["H", "2a", 0.6527, 0.3881, 0.7313], ["H", "2a", 0.7847, 0.2421, 0.5664], ["H", "2a", 0.7961, 0.4538, 0.4104], ["H", "2a", 0.8195, -0.0022, 0.8582], ["H", "2a", 0.9591, 0.1397, 0.5394], ["H", "2a", 0.9633, 0.4457, 0.239], ["O", "2a", 0.8454, 0.1677, 0.8165], ["N", "2a", 0.7652, 0.2802, 0.4395]], "relaxed_in": "r²SCAN+rVV10", "starting_structure": "a measured one from the Crystallography Open Database"}, "values": {"filled_shells": {"C 2p": {"electrons_per_atom": 2.8, "centre_eV": -5.29, "lower_mark_eV": -10.1, "upper_mark_eV": -1.5}, "H 1s": {"electrons_per_atom": 0.6, "centre_eV": -6.66, "lower_mark_eV": -10.5, "upper_mark_eV": -3.6}, "O 2p": {"electrons_per_atom": 4.7, "centre_eV": -5.83, "lower_mark_eV": -10.1, "upper_mark_eV": -2.3}, "N 2p": {"electrons_per_atom": 4.1, "centre_eV": -6.31, "lower_mark_eV": -9.7, "upper_mark_eV": -1.8}}, "shares_within_0.3_eV_of_the_valence_band_top_percent": {"C 2p": 86, "N 2p": 6, "O 2p": 6, "H 1s": 1, "the rest": 1}, "shares_within_0.3_eV_of_the_conduction_band_bottom_percent": {"C 2p": 90, "O 2p": 2, "N 2p": 1, "H 1s": 1, "the rest": 5}, "shares_of_the_highest_filled_state_percent": {"C 2p": 85, "N 2p": 7, "O 2p": 6, "H 1s": 1, "the rest": 1}, "shares_of_the_lowest_empty_state_percent": {"C 2p": 87, "H 1s": 2, "O 2p": 1, "N 2p": 1, "the rest": 9}}, "ground_state": {"method": "r²SCAN+rVV10", "program": "our DFT code", "energy_above_hull_meV_per_atom": 157, "magnetic_order": "none"}, "notes_on_the_results": {"notes": ["What a shell has below the lowest energy that is counted, as in the 2s bands of N, O and F, is left out, so its count can be short. That limit may run through a band here, so the marks and centres of C 2p, H 1s and O 2p may depend on it."]}, "run_times": {"this_property": ["Our DFT code, r²SCAN+rVV10 single point with density of states (58 atoms, 60 k-points, 385-point k-mesh for the density of states): 2.0 min on 16 vCPUs (AMD EPYC)."]}}